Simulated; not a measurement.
{"formula": "Yb2Cu3(TeO3)4Cl4", "space_group": "P-1", "property": "one free layer's structure and bands, and the energy to peel it off the crystal", "method": {"name": "r²SCAN+rVV10, with HSE06 for the gap that is marked so", "program": "dft", "known_error": "Layers with moments or a Hubbard U are all but untested against measurement, and in our tests of r²SCAN+rVV10 on others its exfoliation energies lay within the wide scatter of measurements for three crystals and 35% under the one measurement for a fourth, the gaps of 11 monolayers were on average a fifth narrower than tunnelling spectra give on a substrate (which itself narrows them), and the ionisation energies of three dichalcogenides were within 0.15 eV of the usual values on a substrate, so that with the narrow gaps their affinities came out 0.4 to 0.6 eV too large, while wide-gap BN's ionisation energy was 1.5 eV too small. Those tests were all without HSE06."}, "notes": ["The f electrons may fill other orbitals in each run in HSE06 or with spin–orbit coupling, which isn't checked, so those gaps are less sure.", "The layer's other figures leave out spin–orbit coupling.", "The free layer keeps the order of spins that it has within the crystal, though the crystal as a whole is antiferromagnetic, and no other was tried.", "The shortest contact between the crystal's layers is Cl–Cl.", "The layer was relaxed with about 14 Å of vacuum between its images, keeping its symmetry, and wasn't tested for distortions or unstable vibrations. Its cell is converged to about 0.3% by its stress, with any steps made between relaxations in fixed cells.", "The space group and the ground state are the bulk crystal's, as are the sizes of the errors in the later notes, though their warnings about the method hold for the layer too.", "The remaining notes are on the crystal's structure and ground state.", "r²SCAN binds trivalent Yb too weakly, by about 0.6 eV for each Yb atom beyond its usual error, and divalent YbCl₂ by 0.4, in our tests against measurement. It also puts Yb's filled 4f levels too high, which narrows the gap of a compound of divalent Yb or closes it.", "Beside the open 4f shell of trivalent Ce, Eu or Yb, the gap in r²SCAN+rVV10 usually opens at the 4f levels, and was 4 to 8 times too narrow in our tests on five oxides.", "r²SCAN+rVV10 can choose the wrong magnetic order, or give one to a crystal that really has none."], "caution": "Some of these results are doubtful; see the notes after them.", "structure": {"free_layer": {"layer_group_in_its_standard_setting": "p-1", "cell": {"a": 5.376, "b": 8.046, "gamma": 103.24}, "columns": ["element", "x", "y", "height_Å", "moment_within_its_sphere_μB"], "atoms": [["Yb", 0.3079, 0.67, -0.068, 0.91], ["Yb", 0.6921, 0.33, 0.068, 0.91], ["Cu", 0.5617, 0.0451, -2.707, -0.61], ["Cu", 0.0, 0.0, 0.0, 0.69], ["Cu", 0.4383, 0.9549, 2.707, -0.61], ["Te", 0.787, 0.6947, -2.331, 0.0], ["Te", 0.1503, 0.2808, -2.259, 0.0], ["Te", 0.8497, 0.7192, 2.259, 0.0], ["Te", 0.213, 0.3053, 2.331, 0.0], ["Cl", 0.6978, 0.2877, -3.91, -0.07], ["Cl", 0.1886, 0.9725, -3.878, -0.07], ["Cl", 0.8114, 0.0275, 3.878, -0.07], ["Cl", 0.3022, 0.7123, 3.91, -0.07], ["O", 0.5348, 0.8196, -1.994, -0.05], ["O", 0.8535, 0.1243, -1.497, -0.01], ["O", 0.0535, 0.4555, -1.235, 0.01], ["O", 0.5803, 0.5292, -1.231, 0.0], ["O", 0.348, 0.1843, -1.035, 0.02], ["O", 0.0239, 0.8021, -1.032, 0.06], ["O", 0.9761, 0.1979, 1.032, 0.06], ["O", 0.652, 0.8157, 1.035, 0.02], ["O", 0.4197, 0.4708, 1.231, 0.0], ["O", 0.9465, 0.5445, 1.235, 0.01], ["O", 0.1465, 0.8757, 1.497, -0.01], ["O", 0.4652, 0.1804, 1.994, -0.05]], "relaxed_in": "r²SCAN+rVV10"}, "bulk_crystal": {"cell": {"a": 5.436, "b": 8.087, "c": 9.126, "alpha": 82.49, "beta": 91.35, "gamma": 77.77}, "sites": [["Yb", "2i", 0.3064, 0.3294, 0.0082], ["Cu", "1a", 0, 0, 0], ["Cu", "2i", 0.3976, 0.0929, 0.7023], ["Te", "2i", 0.1773, 0.6773, 0.2477], ["Te", "2i", 0.1942, 0.7357, 0.7443], ["Cl", "2i", 0.2413, 0.9597, 0.4177], ["Cl", "2i", 0.271, 0.3535, 0.5625], ["O", "2i", 0.03, 0.1816, 0.1129], ["O", "2i", 0.0665, 0.5223, 0.1355], ["O", "2i", 0.1225, 0.1538, 0.8344], ["O", "2i", 0.3664, 0.7927, 0.115], ["O", "2i", 0.4085, 0.551, 0.8637], ["O", "2i", 0.4407, 0.8581, 0.7892]], "relaxed_in": "r²SCAN+rVV10", "starting_structure": "a calculated one from the Materials Project"}}, "values": {"exfoliation_energy_meV_per_Å2": 28.4, "exfoliation_energy_meV_per_atom": 49, "layer_band_gap_eV": 0.31, "layer_gap_is_direct": true, "layer_valence_top_at": "Γ", "layer_conduction_bottom_at": "Γ", "layer_band_gap_hse06_eV": 3.44, "layer_band_gap_with_spin_orbit_eV": 0.35, "layer_ionisation_energy_eV": 6.78, "layer_electron_affinity_eV": 6.46, "layer_magnetic_order": "ferrimagnetic", "layer_net_moment_μB_per_formula_unit": 1.0, "layer_thickness_between_outermost_nuclei_Å": 7.82, "layer_strain_when_freed_percent": {"least": -2.0, "greatest": -0.1}, "layer_spacing_in_the_crystal_Å": 9.03, "shortest_contact_between_layers_Å": 3.05}, "ground_state": {"method": "r²SCAN+rVV10", "program": "dft", "energy_above_hull_meV_per_atom": 0, "magnetic_order": "antiferromagnetic"}, "notes_on_the_results": {"notes": ["Where the edges lie is less sure than the gap, since other valleys may come close.", "In HSE06, by the DFT code, at the same positions and without spin–orbit coupling, the layer's gap is 3.44 eV. The crystal's gap in HSE06 is 3.39 eV.", "In the DFT code's r²SCAN+rVV10, the layer's gap is 0.35 eV with spin–orbit coupling and 0.31 eV without. The gaps alone don't show whether it has inverted the bands. The edges weren't searched for, so the gap with it may be narrower. The run with the coupling was started with the spins along the layer's normal.", "The remaining notes are on the crystal's structure and ground state.", "The ground state's band edges weren't searched for again with spin–orbit coupling, so its gap with that may be too wide."]}, "run_times": {"this_property": ["r²SCAN+rVV10 single point, 16 runs (spin-polarised): from 31 s (25 atoms, 24 k-points, cell with vacuum) to 2.7 min (50 atoms, 48 k-points) on 16 vCPUs (AMD EPYC), summing to 31 min.", "r²SCAN+rVV10 relaxation in a fixed cell, 5 runs (25 atoms, 24 k-points, spin-polarised, cell with vacuum): from 43 s (6 steps) to 59 s (7 steps) on 16 vCPUs (AMD EPYC), summing to 4.2 min.", "r²SCAN+rVV10 single point with band energies, 5 runs (25 atoms, spin-polarised, cell with vacuum): from 39 s (18 k-points, bands at 21 k-points) to 1.7 min (24 k-points, bands at 104 k-points) on 16 vCPUs (AMD EPYC), summing to 6.1 min.", "HSE06 single point with band energies, 2 runs (bands at 3 k-points, spin-polarised): 19 min (25 atoms, 6 k-points, cell with vacuum) and 40 min (50 atoms, 8 k-points) on 32 vCPUs (AMD EPYC).", "r²SCAN+rVV10+SOC single point with band energies (25 atoms, 18 k-points, bands at 21 k-points, cell with vacuum): 2.1 min on 16 vCPUs (AMD EPYC).", "Together these used 43 vCPU-hours."]}}